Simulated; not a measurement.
{"formula": "Sc4Pt2AuZn", "space_group": "R-3m", "property": "orbital make-up of the electronic states", "method": {"name": "r²SCAN, with Löwdin's projections of the states", "program": "our DFT code", "known_error": "In our tests on 61 crystals, our DFT code and VASP agreed within 0.05 eV on a centre and 1 point on a share nine times in ten, but another choice of orbitals often changes a share by 10 to 60% of itself, and typically moves a centre by 0.1 eV, or by 0.3 for an early metal's d and 0.7 for a metal's p."}, "notes": ["Our DFT code projects the states on free atoms' orbitals, made orthogonal by Löwdin's method, and our own script averages over energy, so counts and shares are approximate.", "A shell's centre is the mean energy of the middle 80% of its filled states, over all its element's atoms, and its marks are the means around their 10% and 90% points. Its count includes its share of the bonds, so a formally empty shell has one too.", "In our tests against measurement (in arXiv:1505.05245 and arXiv:2007.11150), r²SCAN put the d states of Zn and Cd 1.6 to 3.2 eV too high.", "Energies are from the Fermi level, and states are counted down to −12 eV, or −17 for Sc 3d and Zn 3d. A shell may have gaps between its marks, so its centre is a mean and needn't be a level. Weight in a distant band can pull a mark far out, and the centre too.", "Densities of states are of both spins, and are converged to about 5%, except beside narrow peaks and in dips. Those at the Fermi level are averaged over about 0.1 eV, so beside a steep edge they take in its tail.", "The rest of the states lies in shells that aren't named, such as most elements' outer s, or in no orbital, as between the atoms. Most metals' empty p shells aren't projected on, so their neighbours' counts and shares take in part of that weight.", "The d shell of Sc is wide enough to take in part of the neighbours' states, so its weight in the filled states and at the Fermi level can be too high.", "These states are calculated without spin–orbit coupling, which would split Au 5d and Pt 5d."], "values": {"filled_shells": {"Sc 3d": {"electrons_per_atom": 1.9, "centre_eV": -2.47, "lower_mark_eV": -5.4, "upper_mark_eV": -0.3}, "Pt 5d": {"electrons_per_atom": 9.0, "centre_eV": -3.67, "lower_mark_eV": -4.6, "upper_mark_eV": -2.6}, "Au 5d": {"electrons_per_atom": 9.6, "centre_eV": -5.44, "lower_mark_eV": -5.8, "upper_mark_eV": -4.0}, "Zn 3d": {"electrons_per_atom": 9.9, "centre_eV": -7.44, "lower_mark_eV": -7.5, "upper_mark_eV": -7.4}}, "states_at_the_fermi_level_per_eV_per_atom": 0.57, "mean_states_per_eV_per_atom_in_ranges_from_the_fermi_level": {"−1.5 to 0 eV": 0.53, "−0.3 to 0 eV": 0.62, "0 to 0.3 eV": 0.56, "0 to 1.5 eV": 0.97}, "shares_at_the_fermi_level_percent": {"Sc 3d": 57, "Pt 5d": 9, "Au 5d": 3, "the rest": 31}, "states_at_the_fermi_level_per_eV_per_atom_of_its_element": {"Sc 3d": 0.66, "Pt 5d": 0.21, "Au 5d": 0.11, "Zn 3d": 0.011}}, "structure": {"cell": {"a": 4.679, "c": 23.156}, "sites": [["Sc", "6c", 0, 0, 0.1243], ["Sc", "6c", 0, 0, 0.3754], ["Pt", "6c", 0, 0, 0.2433], ["Au", "3a", 0, 0, 0], ["Zn", "3b", 0, 0, 0.5]], "relaxed_in": "r²SCAN", "starting_structure": "a calculated one from the Alexandria database"}, "ground_state": {"method": "r²SCAN", "program": "our DFT code", "energy_above_hull_meV_per_atom": 12, "magnetic_order": "none"}, "notes_on_the_results": {"notes": ["Within 1.5 eV of the Fermi level the density of states, per eV and atom and averaged over about 0.1 eV, is highest (1.59) at the upper end of that range. Within 1.5 eV of the Fermi level it is lowest (0.28) at the lower end of that range."]}, "run_times": {"this_property": ["Our DFT code, r²SCAN single point with density of states (8 atoms, 9×9×9 k-mesh, 17×17×17 k-mesh for the density of states): 29 s on 16 vCPUs (AMD EPYC)."]}}